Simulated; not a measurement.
{"formula": "Li8NbO6", "space_group": "P-1", "property": "orbital make-up of the electronic states", "method": {"name": "r²SCAN, with Löwdin's projections of the states", "program": "our DFT code", "known_error": "In our tests on 61 crystals, our DFT code and VASP agreed within 0.05 eV on a centre and 1 point on a share nine times in ten, but another choice of orbitals often changes a share by 10 to 60% of itself, and typically moves a centre by 0.1 eV, or by 0.3 for an early metal's d and 0.7 for a metal's p."}, "notes": ["Our DFT code projects the states on free atoms' orbitals, made orthogonal by Löwdin's method, and our own script averages over energy, so counts and shares are approximate.", "A shell's centre is the mean energy of the middle 80% of its filled states, over all its element's atoms, and its marks are the means around their 10% and 90% points. Its count includes its share of the bonds, so a formally empty shell has one too.", "What a shell has below the lowest energy that is counted, as in the 2s bands of N, O and F, is left out, so its count can be short.", "Energies are from the valence-band top, and states are counted down to −12 eV. A shell may have gaps between its marks, so its centre is a mean and needn't be a level. Weight in a distant band can pull a mark far out, and the centre too.", "The shares of the highest filled and the lowest empty state are means over any states that are degenerate with them. Those within 0.3 eV can differ, since a flatter band nearby can outweigh that state.", "The rest of the states lies in shells that aren't named, such as most elements' outer s, or in no orbital, as between the atoms. Most metals' empty p shells aren't projected on, so their neighbours' counts and shares take in part of that weight.", "The remaining notes are on the crystal's structure and ground state.", "r²SCAN can choose the wrong magnetic order, or give one to a crystal that really has none."], "caution": "The crystal's structure or ground state is in some doubt; see the notes after the results.", "values": {"filled_shells": {"Nb 4d": {"electrons_per_atom": 2.9, "centre_eV": -5.31, "lower_mark_eV": -7.2, "upper_mark_eV": -0.1}, "O 2p": {"electrons_per_atom": 5.3, "centre_eV": -5.32, "lower_mark_eV": -6.8, "upper_mark_eV": -4.2}}, "shares_within_0.3_eV_of_the_valence_band_top_percent": {"Nb 4d": 71, "O 2p": 24, "the rest": 5}, "shares_within_0.3_eV_of_the_conduction_band_bottom_percent": {"Nb 4d": 73, "O 2p": 20, "the rest": 7}, "shares_of_the_highest_filled_state_percent": {"Nb 4d": 70, "O 2p": 26, "the rest": 4}, "shares_of_the_lowest_empty_state_percent": {"Nb 4d": 73, "O 2p": 18, "the rest": 9}}, "structure": {"cell": {"a": 5.331, "b": 5.453, "c": 5.923, "alpha": 91.2, "beta": 115.75, "gamma": 119.01}, "sites": [["Li", "2i", 0.1286, 0.2356, 0.6372], ["Li", "2i", 0.2632, 0.4962, 0.3672], ["Li", "2i", 0.2994, 0.6317, 0.9748], ["Li", "2i", 0.4115, 0.8973, 0.646], ["Nb", "1a", 0, 0, 0], ["O", "2i", 0.1297, 0.9055, 0.7539], ["O", "2i", 0.1565, 0.7626, 0.2436], ["O", "2i", 0.4812, 0.391, 0.2404]], "relaxed_in": "r²SCAN", "starting_structure": "a calculated one from the Open Quantum Materials Database"}, "ground_state": {"method": "r²SCAN", "program": "our DFT code", "energy_above_hull_meV_per_atom": 57, "magnetic_order": "antiferromagnetic"}, "notes_on_the_results": {"notes": ["The remaining notes are on the crystal's structure and ground state.", "The crystal's relaxation began in space group R-3 with 15 atoms in the primitive cell, and didn't keep that symmetry.", "Without a U, the gap in r²SCAN of a compound with moments on an open d shell can be several times too narrow."]}, "run_times": {"this_property": ["Our DFT code, r²SCAN single point with density of states (30 atoms, 120 k-points, 700-point k-mesh for the density of states, spin-polarised): 1.7 min on 16 vCPUs (AMD EPYC)."]}}